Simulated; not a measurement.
{"formula": "Ca2CuP", "space_group": "Amm2", "property": "optical response and colour of a metal", "method": {"name": "r²SCAN", "program": "dft", "known_error": "In our tests on 21 metals, its reflectance near 633 nm missed the measured one by 4 percentage points in the median, but by 19 to 28 in copper, TiN and AuAl₂, and in an earlier test by 38 in VN."}, "notes": ["The spectrum is that of independent particles, without local fields or spin–orbit coupling. The free electrons' damping isn't calculated, but taken as 0.1 eV. The transitions between bands are smeared by 0.1 eV, and their lifetimes, which would smooth peaks and dips, are left out.", "A reflectance is a flat surface's at normal incidence, and the colour is that of its mirror reflection in daylight. They and ε are means over polarisations. The film is free-standing and has that mean ε, and the sunlight is AM1.5G. The sphere is far smaller than the wavelength, and a value for a range is a mean over photon energy. The dip is the lowest clear local minimum from 390 to 750 nm, and its place is only rough.", "r²SCAN puts the filled d bands of Cu too high, so any transitions from them begin too low, in a true metal by some tenths of an eV.", "The lowest plasmon is taken as the first energy at which ε₁ rises through zero with an ε₂ under 2, or under 5 if that zero is sharp. The strongest peak of energy loss can lie far higher. Over 8 eV ε₁ often grazes zero, so the plasmon can be many eV wide, and another zero could have counted. Its energy hasn't been tested against measurement."], "values": {"unscreened_plasma_energy_of_free_electrons_eV": 1.49, "least_unscreened_plasma_energy_over_polarisations_eV": 1.06, "polarisation_of_plasmon_and_onset": "along b", "lowest_plasmon_eV": 13.12, "interband_onset_eV": null, "reflectance_percent": {"450 nm": 35, "550 nm": 38, "633 nm": 42, "650 nm": 42}, "permittivity_at_633_nm": {"ε1": 4.8, "ε2": 16}, "dip_in_reflectance": {"wavelength_nm": 390, "reflectance_percent": 32}, "interband_ε2": {"0.5 eV": 19, "0.75 eV": 14, "1 eV": 10, "1.25 eV": 5.6, "1.5 eV": 7.0, "2 eV": 14, "3 eV": 8.3, "5 eV": 6.2}, "colour_CIELAB": {"L*": 68, "a*": 3, "b*": 4, "C*": 6}, "sunlight_absorbed_by_an_opaque_piece_percent": 62, "daylight_through_a_10_nm_film_percent": 40, "width_of_hyperbolic_range_eV": 0.0, "absorption_of_a_small_sphere_in_water_um2_per_um3": {"400 to 700 nm": 16, "700 to 1350 nm": 6.5}, "mean_interband_ε2_from_800_to_2500_nm": 11}, "structure": {"cell": {"a": 4.065, "b": 4.074, "c": 10.774}, "sites": [["Ca", "2a", 0, 0, 0], ["Ca", "2b", 0.5, 0, 0.281], ["Cu", "2a", 0, 0, 0.6976], ["P", "2b", 0.5, 0, 0.5718]], "relaxed_in": "r²SCAN", "starting_structure": "a calculated one from the Alexandria database"}, "ground_state": {"method": "r²SCAN", "program": "dft", "energy_above_hull_meV_per_atom": 114, "magnetic_order": "none"}, "notes_on_the_results": {"notes": ["The free electrons' plasma energy is 1.49 eV (1.1 along a, 1.7 along b and 1.6 along c). The plasmon is given for light polarised along b, where the crystal conducts best. That polarisation's ε₁ first rises through zero at 0.30 eV, but with an ε₂ of 40 that is too damped to count as a plasmon. The lowest zero that is sharp, or has little loss, is the plasmon at 13.12 eV. By axis, the lowest plasmons are: none under 8 eV (a zero at 0.16 eV is too damped) along a, none under 8 eV (a zero at 0.30 eV is too damped) along b and 5.72 eV (a zero at 0.28 eV is too damped) along c.", "Up to 8 eV, the mean ε₂ of the transitions between bands has a local peak of 17 at 1.9 eV. For light polarised along b, the ε₂ of the transitions between bands is already over 1 at 0.3 eV, the lowest energy that is looked at, so no onset is given. A clear window, in which it stays under 1 just above the plasmon, is looked for only where the plasmon lies under 5 eV.", "At 633 nm, by axis, ε is 4.3 + 27i along a, 5.5 + 5.1i along b and 4.5 + 15i along c. Depending on the polarisation, it reflects 56% along a, 25% along b and 45% along c, a contrast of 31 points.", "Between 0.5 and 5 eV, a small sphere of it in water absorbs with its most prominent peak at 1.33 eV, where its cross-section for each volume is 8.7 μm² per μm³ and ε is −0.85 + 5.7i for the polarisation that absorbs most. By 5 eV that cross-section has risen further, to 65. The sphere's plasmon needs ε₁ near −3.5 and a small ε₂.", "From 4.13 eV to 5.69 eV, ε₁ is negative for one polarisation and positive for another, and that is the widest of several such stretches. But to count as hyperbolic it has to be larger in size than ε₂ in both, and no such range is 0.05 eV wide. Within that stretch it comes nearest at 5.31 eV, where ε is −1.1 + 5.9i along a, 1.2 + 6.2i along b and −1.1 + 5.8i along c."]}, "run_times": {"this_property": ["r²SCAN single point with independent-particle optics (4 atoms, 672 k-points, 336-point k-mesh for the optics, 59 bands, k·p interpolation between the k-points): 33 s on 4 vCPUs (AMD EPYC)."]}}